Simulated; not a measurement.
{"formula": "Ba3Lu2O5Se", "space_group": "P4/mmm", "property": "elastic stiffness", "method": {"name": "r²SCAN, from the stresses under strains of about 1% with the atoms relaxed, at 0 K", "program": "dft", "known_error": "In our tests of r²SCAN on semiconductors and insulators without moments, the bulk modulus was typically 6% from the measured one (167 crystals), and the shear modulus 4%, mostly too high (57)."}, "notes": ["The constants are the independent ones, in Voigt's notation, with x along a and y in the plane of a and b.", "The first three moduli are a polycrystal's, as Hill's means of Reuss's and Voigt's bounds, and they give the sound speeds and the Debye temperature. The hydrostatic bulk modulus is a single crystal's, in the limit of zero pressure. The minimum conductivity is Cahill's estimate of what vibrations alone would carry in the same solid fully disordered, at high temperature, and isn't the crystal's.", "An elastically stable crystal can still have unstable vibrations.", "The remaining notes are on the crystal's structure and ground state.", "The gap in r²SCAN is typically 20 to 30% too narrow, by our tests."], "structure": {"cell": {"a": 4.326, "c": 11.508}, "sites": [["Ba", "1a", 0, 0, 0], ["Ba", "2g", 0, 0, 0.3451], ["Lu", "2h", 0.5, 0.5, 0.1802], ["O", "1c", 0.5, 0.5, 0], ["O", "4i", 0, 0.5, 0.2031], ["Se", "1d", 0.5, 0.5, 0.5]], "relaxed_in": "r²SCAN", "starting_structure": "a calculated one, made by putting other elements into a structure from the Materials Project or the Crystallography Open Database and relaxing it with the learned potential PET-OMat"}, "values": {"bulk_modulus_GPa": 79.2, "shear_modulus_GPa": 36.8, "young_modulus_GPa": 95.6, "poisson_ratio": 0.3, "elastically_stable": true, "elastic_constants_GPa": {"C11": 161, "C12": 81.8, "C13": 46.3, "C33": 90.0, "C44": 26.2, "C66": 65.2}, "density_g_per_cm3": 7.1, "hydrostatic_bulk_modulus_GPa": 73.9, "bulk_modulus_bounds_GPa": [73.9, 84.5], "shear_modulus_bounds_GPa": [34.3, 39.3], "universal_anisotropy_index": 0.87, "bulk_over_shear_modulus": 2.15, "young_moduli_along_x_y_z_GPa": [112, 112, 72.3], "linear_compressibilities_along_x_y_z_per_TPa": [2.49, 2.49, 8.55], "longitudinal_sound_speed_km_per_s": 4.25, "transverse_sound_speed_km_per_s": 2.28, "mean_sound_speed_km_per_s": 2.54, "debye_temperature_K": 281, "minimum_lattice_thermal_conductivity_W_per_m_K": 0.67}, "ground_state": {"method": "r²SCAN", "program": "dft", "energy_above_hull_meV_per_atom": 0, "magnetic_order": "none"}, "run_times": {"this_property": ["r²SCAN relaxation in a fixed cell for the elastic constants, 4 runs (11 atoms, 100 k-points, 5 steps): 11 to 30 s each on 16 vCPUs (Intel Xeon), summing to 65 s.", "r²SCAN relaxation in a fixed cell for the elastic constants (11 atoms, 100 k-points, 3 steps): 19 s on 4 vCPUs (Intel Xeon).", "Together these used 19 vCPU-minutes."]}}